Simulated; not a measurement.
{"subject": "Diffusion of one W adatom on Rh(111) under 1.5% of biaxial compression", "series": ["Adatoms on Rh(111) under 1.5% of biaxial compression, in which the adatom changes", "W adatoms on Rh(111), under strain, in which the biaxial strain changes"], "substrate": "The cell has Rh₆₄ and one adatom, in 10.53 × 10.53 Å at 60°, and is 22.1 Å high. It was cut from the fcc crystal (a = 3.780 Å in PBEsol), with close-packed rows along x, and its lowest 32 atoms are held. The clean slab was relaxed in each semilocal method, also from one random shake, which found nothing lower by over 0.02 eV. No other reconstruction was tried, whatever the real face does.", "method": {"PBEsol": "Plane-wave PAW in the DFT code, with a cutoff of 420 eV (the middle of a smooth one), 3 × 3 k-points centred on Γ, Gaussian smearing of 0.15 eV extrapolated to zero, and a dipole correction. Sites and saddles were run without spin, unless a test of each found a lower magnetic state. Each site and saddle is converged to 0.03 eV/Å on DFT's own forces, and each saddle's DFT curvature along its path is negative or nearly zero, unless a doubt says otherwise. Forces had an SCF tolerance of 1e-6 eV an atom, which is looser than the default. Each energy had the default, and the program's search for lower electronic states. In a magnetic slab that search keeps the order of the slab's moments.", "r²SCAN+rVV10": "Converged in the same way at its own lattice constant (+0.2%), with a cutoff of 450 eV. Its points began at PBEsol's, and it had no search of its own for other sites or paths.", "RPBE": "Converged in the same way at its own lattice constant (+1.9%), with a cutoff of 420 eV. Its points began at PBEsol's, and it had no search of its own for other sites or paths.", "search": "The learned potential PET-MAD-S v1.6.0 and then PET-OMAD-S v1.0.0, corrected to this case's 11 PBEsol points, proposed the structures. From 6 unlike places it found 2 sites and traced 2 paths between sites, and 4 exchanges with one surface atom, of which DFT followed the lowest if it came within about 0.6 eV of the hops. Every energy here is DFT's, but which sites a saddle joins, and the stability of each point in other directions, rest on that corrected potential. An exchange that DFT didn't follow can still end far below the adatom's lowest site.", "left_out": "The energies have no zero-point or thermal part, and no spin–orbit coupling. The cell is neutral, and the surface has no defects but those named."}, "known_errors": ["No measurement on a strained, capped, alloyed or partly covered metal was compared. Against 87 measured barriers on flat faces, mostly of metals, r²SCAN+rVV10's median error is 26% (0.08 eV), more often too high than too low, which misses our mark of 20%. Between cases that share an adatom or a substrate and differ by over 0.1 eV, it has the right order in 169 of 186 pairs, with a mean error of 47% of the mean difference. The measurements have errors too, and those of different laboratories sometimes differ severalfold. On the 67 that all three have, the median errors are 25% in r²SCAN+rVV10, 26% in PBEsol and 19% in RPBE.", "Against 26 measured adsorption energies of metal atoms, nearly all on metals, r²SCAN+rVV10's median error is 26% (0.53 eV; always guessing the measured median gives 15%), and it binds too strongly in 21. That misses our mark of 10%.", "A harder search from other starts, begun on another potential, was made for 24 random cases of this sort. It changed none of 31 barriers by over 0.03 eV, and 2 more had a value in only one of the searches. Rearranged structures are only met by chance, and it met one over 0.1 eV below the usual search's lowest in 1 of those cases. In one its lowest site was 1.6 eV (20%) higher.", "In 15 random cases on flat metals, two more layers with a finer k-mesh and more vacuum changed barriers by a mean of 0.01 eV (2% of their mean size) and at most 0.03 eV, and adsorption energies by a mean of 0.04 eV (1% or less of their mean size) and at most 0.14 eV. In 1 case the larger cell gave no barrier. In one more the two cells' lowest sites were unlike structures, 2.8 eV apart.", "In 11 random cases on flat metals, a wider cell changed barriers by a mean of 0.01 eV (3% of their mean size) and at most 0.07 eV, and adsorption energies by a mean of 0.04 eV (1% of their mean size) and at most 0.11 eV. In one more the two cells' lowest sites were unlike structures, 1.1 eV apart."], "meanings": "An adsorption energy is from the clean slab and the free atom, and is negative where the atom binds. A barrier for hopping is the highest saddle on the lowest route that was found from the adatom's lowest site to a copy of it, less that site's energy. A structure counts as rearranged, and not as a site, if an atom of the slab has left its place, or if the adatom lies over 2 Å below where it would touch the slab from above (by covalent radii).", "doubts": ["Some of these results are doubtful; see the notes after them."], "energies_eV": {"barrier for hopping, in the easiest direction": {"PBEsol": 0.442, "r²SCAN+rVV10": 0.434, "RPBE": 0.416}, "adsorption energy": {"PBEsol": -7.08, "r²SCAN+rVV10": -6.211, "RPBE": -5.772}}, "agreement_between_methods": ["The barrier for hopping spans 0.026 eV among these 3 methods, or 6% of their mean size.", "The adsorption energy spans 1.308 eV among these 3 methods, or 21% of their mean size.", "They agree on the sign of each energy that more than one of them gives."], "rates_per_second": {"about": "At 25, 100, 250 and 400 °C, for crossing one copy of that saddle from the site that its barrier counts from, by transition-state theory with no tunnelling or recrossing. Every method takes PBEsol's prefactors, which treat the adatom alone, on a held slab, as a quantum harmonic oscillator. The prefactors haven't been checked against measurements, and an error of 0.1 eV in a barrier changes a rate 49-fold at 25 °C and 5.6-fold at 400 °C.", "hopping, in the easiest direction": {"prefactor": "2.9e12, 2.9e12, 2.9e12, 2.9e12 (from vibrations of 3.3, 3.3 and 6.0 THz at the site, and 4.0 and 5.8 THz across the saddle)", "PBEsol": "9.7e4, 3.1e6, 1.6e8, 1.4e9", "r²SCAN+rVV10": "1.3e5, 3.9e6, 1.9e8, 1.6e9", "RPBE": "2.7e5, 6.9e6, 2.8e8, 2.2e9", "fastest_over_slowest": "2.8, 2.2, 1.8, 1.6"}}, "routes_in_PBEsol": {"barrier for hopping, in the easiest direction": "Routes of this height span the whole plane. On the corrected potential one of them has 2 moves, of 1.5 and 1.5 Å, and advances by (2.6, 0.0) Å."}, "sites_and_saddles_in_PBEsol": {"lowest site": {"place": "an hcp hollow (above an atom of the second layer)", "nearest_neighbours_A": "3 Rh at 2.28", "height_over_the_clean_slab's_outermost_atom_A": 1.72, "most_displaced_atom_of_the_slab": "Rh, by 0.16 Å", "adatom's_Bader_charge_e": 0.74, "adatom's_Hirshfeld_moment_muB": 0.0, "change_in_the_work_function_eV": -0.87, "atoms_around_the_adatom_A": "W 0.00 0.00 0.00; Rh -1.41 0.81 -1.60; Rh 1.41 0.81 -1.60; Rh 0.00 -1.63 -1.60; Rh 0.00 3.07 -1.71; Rh -2.66 -1.53 -1.71; Rh 2.66 -1.53 -1.71; Rh 0.00 0.00 -3.88"}, "saddle of the hop": {"energy_over_the_lowest_site_eV": 0.442, "place": "a bridge", "nearest_neighbours_A": "2 Rh at 2.24, 1 Rh at 2.60", "height_over_the_clean_slab's_outermost_atom_A": 1.69, "most_displaced_atom_of_the_slab": "Rh, by 0.27 Å", "adatom's_Bader_charge_e": 0.71, "adatom's_Hirshfeld_moment_muB": 0.0, "change_in_the_work_function_eV": -0.8, "adatom's_rough_share_of_the_motion_along_the_path": 0.85, "atoms_around_the_adatom_A": "W 0.00 0.00 0.00; Rh -1.49 -0.04 -1.68; Rh 1.49 -0.04 -1.68; Rh 0.00 2.17 -1.43; Rh 0.00 -2.29 -1.52; Rh 2.67 2.26 -1.68; Rh -2.67 2.26 -1.68; Rh 2.66 -2.36 -1.69; Rh -2.66 -2.36 -1.69; Rh 0.00 -0.82 -3.85"}, "other site 1": {"energy_over_the_lowest_site_eV": 0.157, "place": "an fcc hollow (above no atom of the second layer)", "nearest_neighbours_A": "3 Rh at 2.28", "height_over_the_clean_slab's_outermost_atom_A": 1.78, "most_displaced_atom_of_the_slab": "Rh, by 0.20 Å", "adatom's_Bader_charge_e": 0.74, "adatom's_Hirshfeld_moment_muB": 0.0, "change_in_the_work_function_eV": -0.86, "atoms_around_the_adatom_A": "W 0.00 0.00 0.00; Rh 0.00 1.62 -1.61; Rh 1.40 -0.81 -1.61; Rh -1.40 -0.81 -1.61; Rh 0.00 -3.07 -1.77; Rh 2.66 1.54 -1.77; Rh -2.66 1.54 -1.77"}}, "clean_surface": {"work_function_eV": {"PBEsol": 5.33, "r²SCAN+rVV10": 5.27, "RPBE": 4.99}, "top_layer's_d_band_centre_from_the_Fermi_level_eV": {"PBEsol": {"Rh": -1.96}}, "largest_Hirshfeld_moment_of_an_atom_muB": {"PBEsol": 0.0, "r²SCAN+rVV10": 0.38, "RPBE": 0.0}}, "free_atom": {"moment_muB": {"PBEsol": 6.0, "r²SCAN+rVV10": 6.0, "RPBE": 6.0}, "note": "Each is that method's lowest state, while the real atom has 4 unpaired electrons (by ASE's table)."}, "notes_on_the_results": {"doubts": ["The clean slab is magnetic in r²SCAN+rVV10 (up to 0.38 μB on an atom), but not in PBEsol and RPBE. That magnetism may be an error of the functional, which its values then carry."]}, "run_times": ["r²SCAN+rVV10 relaxation of a bulk metal in the DFT code (1 atoms): 9 s on 8 vCPUs (AMD EPYC).", "r²SCAN+rVV10 relaxation of a clean slab (64 atoms): 1,171 s on 16 vCPUs (AMD EPYC).", "PBEsol relaxation of a bulk metal in the DFT code (1 atoms): 8 s on 8 vCPUs (AMD EPYC).", "PBEsol relaxation of a clean slab, 2 runs (64 atoms): 50 to 258 s each on 16 vCPUs (AMD EPYC).", "search for sites and paths on the learned potential PET-MAD-S v1.6.0 (65 atoms): 248 s on 8 vCPUs (AMD EPYC).", "PBEsol single points that steer the search in the DFT code, 2 runs (65 atoms): 119 to 122 s each on 16 vCPUs (AMD EPYC).", "search for sites and paths on the learned potential PET-OMAD-S v1.0.0, corrected to the DFT points so far, 2 runs (65 atoms): 134 to 137 s each on 8 vCPUs (AMD EPYC).", "PBEsol points that settle a minimum, and its search for lower states, in the DFT code, 2 runs (65 atoms): 228 to 237 s each on 16 vCPUs (AMD EPYC).", "PBEsol points that settle a saddle, and its search for lower states, in the DFT code (65 atoms): 331 s on 16 vCPUs (AMD EPYC).", "PBEsol single point of a clean slab, with the search for lower states, in the DFT code (64 atoms): 338 s on 16 vCPUs (AMD EPYC).", "PBEsol states of a free atom in the DFT code (1 atoms): 13 s on 8 vCPUs (AMD EPYC).", "PBEsol single points for the adatom's vibrations in the DFT code, 2 runs (65 atoms): 155 to 167 s each on 16 vCPUs (Intel Xeon).", "r²SCAN+rVV10 single point of a clean slab, with the search for lower states, in the DFT code (64 atoms): 376 s on 16 vCPUs (AMD EPYC).", "r²SCAN+rVV10 states of a free atom in the DFT code (1 atoms): 31 s on 8 vCPUs (AMD EPYC).", "r²SCAN+rVV10 points that settle a minimum, and its search for lower states, in the DFT code, 2 runs (65 atoms): 669 to 1,837 s each on 16 vCPUs (Intel Xeon).", "r²SCAN+rVV10 points that settle a saddle, and its search for lower states, in the DFT code (65 atoms): 1,031 s on 16 vCPUs (Intel Xeon).", "RPBE relaxation of a bulk metal in the DFT code (1 atoms): 8 s on 8 vCPUs (AMD EPYC).", "RPBE relaxation of a clean slab, 2 runs (64 atoms): 40 to 307 s each on 16 vCPUs (AMD EPYC, Intel Xeon).", "RPBE single point of a clean slab, with the search for lower states, in the DFT code (64 atoms): 496 s on 16 vCPUs (Intel Xeon).", "RPBE states of a free atom in the DFT code (1 atoms): 13 s on 8 vCPUs (AMD EPYC).", "RPBE points that settle a minimum, and its search for lower states, in the DFT code, 2 runs (65 atoms): 299 to 544 s each on 16 vCPUs (AMD EPYC, Intel Xeon).", "RPBE points that settle a saddle, and its search for lower states, in the DFT code (65 atoms): 844 s on 16 vCPUs (Intel Xeon)."]}